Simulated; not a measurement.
{"formula": "ZnMnSnO4", "space_group": "P4_122", "property": "Mössbauer parameters", "of": {"nucleus": "119Sn"}, "method": {"name": "r²SCAN", "program": "dft", "known_error": "In our tests its isomer shifts missed 27 measured ones by 0.12 mm/s on average, and its splittings were typically a quarter off, and too large for tin(II)."}, "notes": ["The parameters are for atoms at rest. Velocities are for the γ ray of 23.87 keV. They are calculated without the U, on the structure and in the magnetic order that r²SCAN+U gave. The splitting has the sign of eQVzz, for the excited level's tabulated quadrupole moment Q of −132 mb (Stone, IAEA, INDC(NDS)-0833, 2021).", "The hyperfine field rests on the calculated magnetic order, leaves out its orbital and dipolar parts, and isn't given as a value. At Sb in Pd₂MnSb it was 15% too large (Phys. Rev. C 13, OSTI 7362589).", "The isomer shift is against CaSnO₃ or SnO₂, from the density at the nucleus by a straight line that is fitted to the measured shifts of 27 sites. How well it ranks similar crystals hasn't been tested.", "Spin–orbit coupling is left out, which can move the gradients at and beside Sn. In our tests it moved some heavy elements' by next to nothing, and Bi's in Bi₂Se₃ by over half.", "The gradients are those of the magnetic state, whose order, uneven filling of the orbitals or slight distortion can give a site a gradient or an asymmetry that the structure's symmetry forbids.", "The remaining notes are on the crystal's structure and ground state.", "In our tests on oxides of divalent Mn or Ni, the gap in r²SCAN with a U was mostly too narrow, by up to 1.8 eV.", "r²SCAN+U can choose the wrong magnetic order, or give one to a crystal that really has none."], "caution": "The crystal's structure or ground state is in some doubt; see the notes after the results.", "structure": {"cell": {"a": 6.194, "c": 8.749}, "sites": [["Zn", "4a", 0, 0.2484, 0], ["Mn", "4b", 0.5, 0.248, 0], ["Sn", "4c", 0.2461, 0.2461, 0.375], ["O", "8d", 0.011, 0.2442, 0.7595], ["O", "8d", 0.2447, 0.4892, 0.9986]], "relaxed_in": "r²SCAN+U (U = 1.7 eV on Mn)", "starting_structure": "a calculated one from the Open Quantum Materials Database"}, "values": {"sites": {"Sn": {"isomer_shift_mm_per_s": 0.67, "quadrupole_splitting_mm_per_s": 0.02, "Vzz_1e21_V_per_m2": -0.173, "asymmetry": 0.8, "Vzz_axis": "at 36° to its shortest bond (to O)", "contact_hyperfine_field_T": null}}}, "ground_state": {"method": "r²SCAN+U", "program": "dft", "energy_above_hull_meV_per_atom": 98, "magnetic_order": "antiferromagnetic"}, "notes_on_the_results": {"notes": ["At Sn the calculation gives a contact hyperfine field of zero.", "By Löwdin's projections, Sn's valence shell holds 0.92 s and 1.51 p electrons, of which the p orbital along the axis of Vzz holds 0.50 electrons, and the two across it 0.50 each on average. These counts move charge from anions to cations, so they compare only between sites with like neighbours, and to about 0.03 electron. In our tests an imbalance of under 0.2 electron followed the gradient poorly. In a few test crystals an s electron was worth about +3.6 mm/s of shift, and a p electron −0.4.", "The remaining notes are on the crystal's structure and ground state.", "The crystal lies 98 meV per atom above another structure of this formula, one from OQMD in space group P4_122 too but with its atoms arranged differently.", "The electrons with a U may settle in several states, and this is the lowest that a search found in this cell.", "The ground state's band edges weren't searched for again with spin–orbit coupling, so its gap with that may be too wide."]}, "run_times": {"this_property": ["r²SCAN single point, 3 runs (56 atoms, spin-polarised): from 92 s (3×3×3 k-mesh) to 5.2 min (128 k-points) on 16 vCPUs (Intel Xeon), summing to 11 min.", "r²SCAN single point with electric field gradients, 2 runs (56 atoms, spin-polarised): 2.3 min (150 k-points) and 2.6 min (5×5×5 k-mesh) on 16 vCPUs.", "Together these used 4.2 vCPU-hours."]}}